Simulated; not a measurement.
{"material": "amorphous Ga₂Ge₂O₇ on 4H-SiC", "family": "amorphous insulators on GaN and silicon carbide", "design": {"channel": "4H-SiC", "host": "Ge", "guest": "Ga", "share": 0.5, "nitrogen": 0}, "what": "band alignment of amorphous Ga₂Ge₂O₇ on 4H-SiC(0001)", "method": "The line-up is the mean of 10 stacks in r²SCAN, and the insulator's edges are the median of 6 vibrating cells in dielectric-dependent PBE0. All were quenched with the learned potential PET-MAD. The channel's edges are HSE06's, with spin–orbit coupling. The code is our DFT code, but for the channel's lattice and spin–orbit shift and the permittivity, which are VASP's. The interfaces are abrupt, with no interlayer. A stack has a gap if r²SCAN gives it over 0.3 eV at its one k-point. The others are averaged in, and the barriers are unsound if they are the majority. The optical permittivity is from r²SCAN in VASP.", "check_against_measurements": {"summary": "Barriers for holes were compared with 18 photoemission values from three groups, mostly of simple oxides on GaN. A change of insulator within one group's values was 0.63 eV off, against 1.03 eV for predicting no change, but among the metal oxides alone it was hardly better than predicting no change. Barriers for electrons failed the same check (1.6 eV off, no better than no change), and oxynitrides, the interface's own dipole and the other properties are unchecked.", "properties": {"barrier for holes": {"bar": "missed, with an error in a change of 0.63 eV, where 0.5 was allowed and predicting no change gives 1.03", "least_change_taken_as_resolved": "0.65 eV"}}, "failed": {"barrier for electrons": "an error in a change of 1.63 eV, against a bar of 0.50 and 1.60 for predicting no change"}}, "known_limit": "Against 12 measured cases on GaN and SiC, ten of this method's conduction edges were within about 0.8 eV, as often high as low. MgO's was about 3 eV too low, and that of an oxide of Al and Ti 1.5 eV too high. So a change in the barrier for electrons between insulators was no better than predicting none.", "caveats": ["By our own rule, a cell is partly crystallised if its cations' strongest Bragg peak is over half a perfect crystal's. Glassy ones have 0.15 to 0.4 of it, and some lie between.", "The hybrid's gaps of these glasses can miss those of real films by about 2 eV either way. Silica's is 9.9 eV against a measured 8.9 (Afanas'ev and Stesmans, 2000), and MgO's barriers on GaN are 2.3 eV for holes and 0.1 for electrons, against a measured 1.2 and 2.8 (Supardan and colleagues, 2019)."], "percent_of_stacks_with_a_gap": 100.0, "channel_gap_ev": 3.137, "values": {"electron_barrier_ev": -0.615, "hole_barrier_ev": 3.18, "insulator_gap_ev": 5.702, "density_g_cm3": 4.064, "optical_permittivity": 2.834}, "standard_errors_of_sampling": {"electron_barrier_ev": 0.147, "hole_barrier_ev": 0.165, "insulator_gap_ev": 0.115, "density_g_cm3": 0.03, "optical_permittivity": 0.035}, "partly_crystallised_but_counted_with_the_rest": {"stacks": "0 of 10", "cells_of_the_glass": "0 of 6"}, "definitions": "The barrier for holes is the channel's valence edge less the insulator's, and that for electrons is the insulator's conduction edge less the channel's. By our own rule, the glass's valence edge passes over one filled level for every 20 anions, which in oxides usually puts it 0.2 to 0.7 eV under the highest, and with nitrogen can put it further. Its conduction edge passes over up to as many empty levels that are spread over fewer than ten atoms.", "run_times": ["r²SCAN and HSE06 on the channel's crystal in our DFT code (8 atoms): 8 s on 16 vCPUs (Intel Xeon).", "melt, quench and vibrations of the glass with PET-MAD, 6 runs (121 atoms): 2,580 to 3,208 s each on 4 vCPUs (AMD EPYC).", "r²SCAN relaxation of the glass in our DFT code, 6 runs (121 atoms): 182 to 1,149 s each on 16 vCPUs (AMD EPYC, Intel Xeon).", "levels of the glass in our DFT code, once with HSE06 and twice with dielectric-dependent PBE0, 6 runs (121 atoms): 630 to 1,525 s each on 16 vCPUs (AMD EPYC, Intel Xeon).", "melt and quench of the insulator on the channel with PET-MAD, 10 runs (290 atoms): 1,014 to 2,062 s each on 16 vCPUs (AMD EPYC, Intel Xeon).", "r²SCAN relaxation of the stack in our DFT code, 10 runs (386 atoms): 185 to 809 s each on 16 vCPUs (Intel Xeon)."]}